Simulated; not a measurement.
{"property": "formation energy and charge levels of a defect in a 2D semiconductor or insulator", "host": "monolayer MoSe₂ (2H)", "formula": "MoSe2", "defect": "Zr on a site of Mo", "symbol": "Zr_Mo", "series": ["Atoms on a site of Mo, in monolayer MoSe₂, with what is put in changing", "Monolayers with Zr on the site of a cation, with the host changing"], "method": "Plane-wave PAW DFT in our DFT code, on a free-standing monolayer that repeats only in its plane, with no symmetry and no vibrations. r²SCAN+rVV10 made 60 rough relaxations in a cell of 48 sites at one k-point, from different sites, remade bonds, random moves and net spins, and from the lowest neutral shapes among 120 relaxations in the learned potential PET-MAD and in another. r²SCAN+rVV10 relaxed the lowest few at each charge in the main cell of 108 sites at Γ, and HSE06, which has no dispersion here, relaxed the lowest few of those, and each charge's shape at the next. r²SCAN+rVV10 also tried HSE06's lowest. rev-vdW-DF2 relaxed only r²SCAN+rVV10's lowest, or failing that HSE06's. Each of these three functionals has its own lattice, which is held. Forces were brought under 0.025 eV/Å. The charges from −2 to +2 were tried. The screened hybrid is a single point on HSE06's structure. It is r²SCAN with a share of exact exchange that follows the sheet's calculated screening, from 6% at short range to 100% at long range. Spin–orbit coupling is only in the values that name it, which are single points with any moment along the normal. Each listed charge's lowest state in the main cell was tested by our DFT code's search for lower electronic states. A charged cell is corrected to a lone defect by our own form of the dielectric-slab correction (after Komsa and others, Phys. Rev. X 4, 031044), with r²SCAN+rVV10's static polarisabilities and the far atoms' potentials.", "lab_check_and_known_error": "This kind missed its lab check for levels, sites and ionisation energies, and passed it for the type of doping. The levels were measured by tunnelling in Mo and W dichalcogenides on substrates, while these sheets are free, and are themselves uncertain by 0.1 to 0.35 eV. With spin–orbit shifts added, HSE06's one-electron levels missed 21 measured depths by 0.30 eV on average (14% of the gap, against a mark of 10%), mostly by being shallower, and ordered 87% of clearly different pairs rightly. Its charge transition levels missed 12 by 0.29 eV (15%), the screened hybrid's by 0.27 (14%), and both ordered only 55% rightly. HSE06 had the measured type of doping in 24 of 26 cases, and the site, shape or spin in 10 of 14, some of them measured on thicker crystals, and two hosts' ionisation energies missed by 3% on average. Before doubtful measurements were set aside those were 25 of 29, 10 of 15 and, for three hosts, 6%. No formation energy was checked against a measurement. In r²SCAN+rVV10, and mostly in Mo and W dichalcogenides, a cell about twice as large moved formation energies and levels by 0.02 eV on average (under 1% of the mean energy or gap), though a shallow carrier's can move by 0.2. In that functional VASP repeated 49 formation energies to 0.02 eV on average (0.7% of their mean size), and 99 levels to under 0.01 eV (0.3% of the gap). In 59 cases from across this kind, a search with three times the starts found an HSE06 state that was over 0.1 eV lower (4% of a typical gap) at 10 of 195 charges, by up to 0.85 eV, though at none in a Mo or W dichalcogenide.", "definitions": "A defect counts as named while its guests stay near their sites and no other atom leaves its own by most of a bond. Other defects of the same atoms, such as swaps, weren't searched in full. Charge transition levels are thermodynamic, between the lowest shapes and spins found at each charge, and include the weakly screened energy of charging a sheet in vacuum. Of the band gaps, only the screened hybrid's and G₀W₀'s have that energy too, so a level just beyond another method's edge (a negative depth) can be inside a free sheet's gap. The screened hybrid's depths can be a few tenths of an eV too large, as its gap is mostly wider than G₀W₀'s and lacks spin–orbit coupling. A substrate or a dielectric would narrow the gap, and make donors and acceptors shallower. A carrier spreads over the cell if its mean weight on the outer half of the atoms is over 60% of that on all. A charge that is only such a carrier isn't counted, and a method that doesn't hold a charge has no value for its levels. A defect that is positive at mid-gap acts as a donor, and one that is negative as an acceptor, while a neutral one may still be a deep trap. There two charges are given where a level lies within 0.1 eV, and a neutral defect's spread carrier counts as given up. The screening length is 2π times the in-plane polarisability. One-electron levels are Kohn–Sham eigenvalues above that method's valence band, aligned by the far atoms with no charge correction. They're among the ten bands on either side of the last filled one, less those that spread over the cell. Without spin or spin–orbit coupling each holds two electrons. HSE06's solid reservoirs have r²SCAN+rVV10's cells, which are scaled to its own minimum unless they hold layers, chains or molecules. In a limit that is rich in one of the host's elements, the monolayer sets the other's, and no further compound is considered. A method in which the monolayer is unstable against its elements has no such limits. Heights count from the bent sheet, and nearest atoms are in Å from the defect's middle, with z along the normal. Moments are Hirshfeld's. A small v is a vacancy.", "notes": ["Zr_Mo(+1) has another spin within 0.05 eV in HSE06, so its spin is undecided.", "Zr_Mo(+1) ended with other moments in r²SCAN+rVV10 with spin–orbit coupling than it started with.", "Zr_Mo(0) has another spin within 0.05 eV in HSE06, so its spin is undecided.", "At the charge +2, HSE06 didn't hold a further hole at the defect."], "host_values": {"lattice_constants_Å": {"HSE06": [3.281], "r²SCAN+rVV10": [3.304], "rev-vdW-DF2": [3.304]}, "bonds_in_HSE06_Å": {"Mo–Se": [2.51]}, "band_gap_eV": {"HSE06": 1.98, "screened hybrid": 2.44, "r²SCAN+rVV10": 1.57, "rev-vdW-DF2": 1.49, "r²SCAN+rVV10 with spin–orbit coupling": 1.46, "G₀W₀ from r²SCAN, on HSE06's structure": 2.18}, "valence_band_from_the_vacuum_eV": {"HSE06": -5.72, "screened hybrid": -5.99, "r²SCAN+rVV10": -5.58, "rev-vdW-DF2": -5.53, "r²SCAN+rVV10 with spin–orbit coupling": -5.48}, "static_screening_length_in_r²SCAN+rVV10_Å": 49.5, "carriers_trapped_by_the_perfect_sheet": {"about": "In the same cells and methods, the sheet with no defect was searched for a pair of holes or of electrons that traps itself, from joined atoms and broken bonds, and in HSE06 for a single carrier, from a few distortions. A positive depth means that they are lower trapped than in the band, and a negative one that the state is metastable. No barrier to trapping was calculated, and none of this was checked against a measurement.", "states": [{"carriers": "an electron", "structure_in_HSE06": "No bond is made or broken. The largest moment is 0.53 μB, on Mo.", "transition": "(0/-1)", "below_the_conduction_band_eV": {"HSE06": -0.29, "screened hybrid": -0.07}}]}, "formation_energy_eV_per_formula_unit": {"HSE06": -2.31, "r²SCAN+rVV10": -2.05, "rev-vdW-DF2": -1.85}}, "formation_energy_when_neutral_eV": {"from hcp Zr and bcc Mo": {"HSE06": -0.61, "r²SCAN+rVV10": -0.76, "rev-vdW-DF2": -0.49}, "on the two limits": "They are lower bounds, since a guest's own compounds with the host's elements may form first, which can raise them by several eV.", "Mo-rich, with Zr from hcp Zr": {"HSE06": -0.61, "r²SCAN+rVV10": -0.76, "rev-vdW-DF2": -0.49}, "Se-rich, with Zr from hcp Zr": {"HSE06": -2.92, "r²SCAN+rVV10": -2.8, "rev-vdW-DF2": -2.34}}, "charge_with_the_Fermi_level_at_mid_gap": {"HSE06": "-1", "screened hybrid": "-1", "r²SCAN+rVV10": "-1", "rev-vdW-DF2": "-1"}, "charges_stable_within_the_gap": {"HSE06": [0, -1, -2], "screened hybrid": [1, 0, -1, -2]}, "charge_transition_levels": [{"transition": "(+1/0)", "from_the_vacuum_eV": {"HSE06": -5.75, "screened hybrid": -5.75, "r²SCAN+rVV10": -5.73, "rev-vdW-DF2": -5.73, "r²SCAN+rVV10 with spin–orbit coupling": -5.73}, "above_the_valence_band_eV": {"HSE06": -0.02, "screened hybrid": 0.24, "r²SCAN+rVV10": -0.15, "rev-vdW-DF2": -0.2, "r²SCAN+rVV10 with spin–orbit coupling": -0.25}, "below_the_conduction_band_eV": {"HSE06": 2.0, "screened hybrid": 2.2, "r²SCAN+rVV10": 1.72, "rev-vdW-DF2": 1.69, "r²SCAN+rVV10 with spin–orbit coupling": 1.71}}, {"transition": "(0/-1)", "from_the_vacuum_eV": {"HSE06": -4.98, "screened hybrid": -4.99, "r²SCAN+rVV10": -4.98, "rev-vdW-DF2": -5.02, "r²SCAN+rVV10 with spin–orbit coupling": -4.96}, "above_the_valence_band_eV": {"HSE06": 0.74, "screened hybrid": 1.0, "r²SCAN+rVV10": 0.6, "rev-vdW-DF2": 0.51, "r²SCAN+rVV10 with spin–orbit coupling": 0.52}, "below_the_conduction_band_eV": {"HSE06": 1.23, "screened hybrid": 1.44, "r²SCAN+rVV10": 0.97, "rev-vdW-DF2": 0.98, "r²SCAN+rVV10 with spin–orbit coupling": 0.95}}, {"transition": "(-1/-2)", "from_the_vacuum_eV": {"HSE06": -4.18, "screened hybrid": -4.18, "r²SCAN+rVV10": -4.18, "rev-vdW-DF2": -4.23, "r²SCAN+rVV10 with spin–orbit coupling": -4.17}, "above_the_valence_band_eV": {"HSE06": 1.54, "screened hybrid": 1.8, "r²SCAN+rVV10": 1.4, "rev-vdW-DF2": 1.3, "r²SCAN+rVV10 with spin–orbit coupling": 1.31}, "below_the_conduction_band_eV": {"HSE06": 0.43, "screened hybrid": 0.63, "r²SCAN+rVV10": 0.17, "rev-vdW-DF2": 0.19, "r²SCAN+rVV10 with spin–orbit coupling": 0.16}}], "agreement_of_the_methods": "HSE06, r²SCAN+rVV10 and rev-vdW-DF2 agree on the sign of the formation energy from the elements, and span 0.27 eV, or 36% of the largest. HSE06, screened hybrid, r²SCAN+rVV10 and rev-vdW-DF2 agree on its charge at mid-gap. From the vacuum, the 4 functionals' (+1/0) levels span 0.02 eV, or 1% of HSE06's gap. From the vacuum, the 4 functionals' (0/-1) levels span 0.04 eV, or 2% of HSE06's gap. From the vacuum, the 4 functionals' (-1/-2) levels span 0.05 eV, or 3% of HSE06's gap.", "states": [{"charge": 1, "method": "HSE06", "net_spin_μB": 3, "structure": "One Zr lies on a site of Mo, with 6 Se at 2.64 Å and 6 Mo at 3.39 Å.", "largest_moments_μB": ["Mo 0.38", "Mo 0.38", "Mo 0.38", "Mo 0.38", "Mo 0.38", "Mo 0.38", "Zr 0.30"], "Bader_charges_e": ["Zr +1.84"], "one_electron_levels_in_the_gap_eV": {"HSE06": ["1.51: up, empty, 74% on Mo, 26% on Se", "0.59 (×2): down, empty, 64% on Mo, 27% on Se, 9% on Zr", "0.73: down, empty, 54% on Mo, 32% on Se, 13% on Zr"], "r²SCAN+rVV10 with spin–orbit coupling": ["0.15 (×2): empty", "0.23: empty", "1.28: empty", "1.40: empty"]}, "charge_correction_eV": 0.69, "nearest_atoms": ["Zr 0.00 0.00 0.00", "Se 0.00 2.03 1.68", "Se 0.00 2.03 -1.68", "Se 1.76 -1.02 1.68", "Se 1.76 -1.02 -1.68", "Se -1.76 -1.02 1.68", "Se -1.76 -1.02 -1.68", "Mo -3.39 -0.04 0.00", "Mo -1.66 2.96 0.00", "Mo 1.73 -2.92 0.00", "Mo 3.39 -0.04 0.00", "Mo 1.66 2.96 0.00", "Mo -1.73 -2.92 0.00"], "next_states_found": [{"higher_by_eV": {"HSE06": 0.03}, "net_spin_μB": 1, "structure": "One Zr lies on a site of Mo, with 6 Se at 2.64 Å and 6 Mo at 3.39 Å. Its moments are opposed (a broken-symmetry state), so this isn't a true gap between multiplets."}]}, {"charge": 0, "method": "HSE06", "net_spin_μB": 2, "structure": "One Zr lies on a site of Mo, with 6 Se at 2.62 (×4) and 2.66 (×2) Å and 6 Mo at 3.30 (×2), 3.38 (×2) and 3.43 (×2) Å.", "largest_moments_μB": ["Mo 0.41", "Mo 0.41", "Mo 0.37", "Mo 0.37", "Zr 0.20"], "Bader_charges_e": ["Zr +1.82"], "one_electron_levels_in_the_gap_eV": {"HSE06": ["1.69: up, empty, 72% on Mo, 27% on Se", "0.72: down, empty, 63% on Mo, 28% on Se, 9% on Zr", "0.79: down, empty, 56% on Mo, 32% on Se, 12% on Zr"], "r²SCAN+rVV10 with spin–orbit coupling": ["0.00: filled", "0.27: empty", "0.32: empty", "1.31: empty"]}, "nearest_atoms": ["Zr 0.00 0.00 0.00", "Se 1.71 -1.04 1.69", "Se 1.71 -1.04 -1.69", "Se -1.79 -1.03 1.67", "Se -1.79 -1.03 -1.67", "Se -0.04 2.00 1.69", "Se -0.04 2.00 -1.69", "Mo 3.30 -0.01 0.00", "Mo 1.64 2.86 0.00", "Mo -1.68 2.93 0.00", "Mo 1.70 -2.92 0.00", "Mo -3.43 -0.07 0.00", "Mo -1.77 -2.93 0.00"], "next_states_found": [{"higher_by_eV": {"HSE06": 0.02}, "net_spin_μB": 0, "structure": "One Zr lies on a site of Mo, with 6 Se at 2.62 (×4) and 2.65 (×2) Å and 6 Mo at 3.30 (×2), 3.38 (×2) and 3.42 (×2) Å. Its moments are opposed (a broken-symmetry state), so this isn't a true gap between multiplets."}]}, {"charge": -1, "method": "HSE06", "net_spin_μB": 1, "structure": "One Zr lies 0.06 Å sideways from a site of Mo, with 6 Se at 2.60 (×2) and 2.64 (×4) Å and 6 Mo at 3.28 (×2), 3.34 (×2) and 3.42 (×2) Å.", "largest_moments_μB": ["Mo 0.40", "Mo 0.40", "Zr 0.10"], "Bader_charges_e": ["Zr +1.79"], "one_electron_levels_in_the_gap_eV": {"HSE06": ["0.04: up, filled, 59% on Mo, 33% on Se, 8% on Zr", "0.15 (×2): up, filled, 67% on Mo, 27% on Se, 6% on Zr", "1.89: up, empty, 72% on Mo, 27% on Se", "0.16 (×2): down, filled, 66% on Mo, 28% on Se, 7% on Zr", "0.90: down, empty, 59% on Mo, 31% on Se, 10% on Zr"], "r²SCAN+rVV10 with spin–orbit coupling": ["0.06 (×2): filled", "0.16 (×2): filled", "0.42: empty"]}, "charge_correction_eV": 0.74, "nearest_atoms": ["Zr 0.00 0.00 0.00", "Se 1.69 -0.98 1.72", "Se 1.69 -0.98 -1.72", "Se -0.05 2.04 -1.68", "Se -1.79 -0.98 -1.68", "Se -1.79 -0.98 1.68", "Se -0.05 2.04 1.68", "Mo 1.62 -2.86 0.00", "Mo 3.28 0.02 0.00", "Mo 1.62 2.92 0.00", "Mo -1.72 -2.87 0.00", "Mo -1.69 2.98 0.00", "Mo -3.42 -0.03 0.00"]}, {"charge": -2, "method": "HSE06", "net_spin_μB": 0, "structure": "One Zr lies on a site of Mo, with 6 Se at 2.63 Å and 6 Mo at 3.34 Å.", "Bader_charges_e": ["Zr +1.78"], "one_electron_levels_in_the_gap_eV": {"HSE06": ["0.30 (×3): filled, 61% on Mo, 31% on Se, 8% on Zr"], "r²SCAN+rVV10 with spin–orbit coupling": ["0.16 (×2): filled", "0.29 (×4): filled"]}, "charge_correction_eV": 2.94, "nearest_atoms": ["Zr 0.00 0.00 0.00", "Se -1.73 -1.00 1.70", "Se -1.73 -1.00 -1.70", "Se 0.00 2.00 1.70", "Se 0.00 2.00 -1.70", "Se 1.73 -1.00 1.70", "Se 1.73 -1.00 -1.70", "Mo 1.66 2.90 0.00", "Mo 1.68 -2.88 0.00", "Mo -3.34 -0.01 0.00", "Mo -1.68 -2.88 0.00", "Mo -1.66 2.90 0.00", "Mo 3.34 -0.01 0.00"]}], "run_times": ["r²SCAN+rVV10 single point in our DFT code (48 atoms): 16 s on 4 vCPUs (AMD EPYC).", "r²SCAN+rVV10 rough relaxations of the search, up to eight in turn, in our DFT code, 15 runs (48 atoms): 58 to 2,487 s each on 4 vCPUs (AMD EPYC, Intel Xeon).", "relaxations with a learned potential, and not DFT (48 atoms): 5 s on one shared H100.", "relaxations with the learned potential PET-MAD, and not DFT (48 atoms): 61 s on 16 vCPUs (Intel Xeon).", "r²SCAN+rVV10 single point in our DFT code, 6 runs (108 atoms): 37 to 96 s each on 16 vCPUs (AMD EPYC).", "r²SCAN+rVV10 relaxation in our DFT code, 8 runs (108 atoms): 65 to 377 s each on 16 vCPUs (AMD EPYC, AMD EPYC 9755, Intel Xeon).", "HSE06 single point in our DFT code (108 atoms): 18 s on one H200.", "HSE06 relaxation in our DFT code, 8 runs (108 atoms): 11 to 24 s each on one H200.", "HSE06 relaxation in our DFT code (108 atoms): 1,297 s on 16 vCPUs (Intel Xeon).", "HSE06 search for a lower electronic state in our DFT code, 4 runs (108 atoms): 39 to 54 s each on one H200.", "r²SCAN+rVV10 search for a lower electronic state in our DFT code, 5 runs (108 atoms): 228 to 1,087 s each on 16 vCPUs (AMD EPYC).", "screened hybrid single point in our DFT code (108 atoms): 23 s on one H200.", "screened hybrid single point with a search for a lower electronic state in our DFT code, 3 runs (108 atoms): 46 to 94 s each on one H200.", "rev-vdW-DF2 single point in our DFT code (108 atoms): 30 s on 16 vCPUs (AMD EPYC).", "rev-vdW-DF2 relaxation with a search for a lower electronic state in our DFT code, 4 runs (108 atoms): 55 to 280 s each on 16 vCPUs (AMD EPYC).", "r²SCAN+rVV10 spin–orbit single point in our DFT code (108 atoms): 14 s on one H200.", "r²SCAN+rVV10 spin–orbit single point with a search for a lower electronic state in our DFT code, 2 runs (108 atoms): 20 to 58 s each on one H200.", "r²SCAN+rVV10 spin–orbit single point with a search for a lower electronic state in our DFT code, 2 runs (108 atoms): 44 to 55 s each on one H100.", "screened hybrid single point with a search for a lower electronic state in our DFT code (108 atoms): 113 s on one H100."]}